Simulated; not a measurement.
{"formula": "Hf3ZrRh2", "space_group": "P4mm", "property": "relaxed structure and formation energy", "method": {"name": "r²SCAN", "program": "dft", "known_error": "On alloys and other crystals with few anions or none in our tests, it missed measured formation enthalpies by 0.05 eV per atom and volumes by 1.5% on average. Its competing phases and elements may have used any of our builds. Put on one zero, their energies agreed within 0.13 meV per atom in nine of ten, but about one magnetic run in fifty ended in another state."}, "notes": ["A learned potential took the relaxation's first steps, and DFT finished it. No distortion of lower symmetry was looked for, except any that an order of spins or orbitals brings, so the crystal may be unstable against one.", "The values with spin–orbit coupling rest on a further run, with no atom moved. All the others leave it out.", "The hull is built from a list of measured and predicted phases of these elements, in the same method. Most of those were relaxed by a learned potential and then loosely by DFT, which in a few left the potential's cell as it was.", "In our tests the cohesive energies of 22 transition metals missed by 0.4 eV per atom on average, and a compound carries its elements' errors in proportion.", "The states at the Fermi level are averaged over about 0.1 eV.", "A label such as Hf1 counts that element's sites, in the structure's order.", "The formation energy is relative to hcp Hf, ω-Zr (lower in r²SCAN than its usual form) and fcc Rh.", "Our list of phases has no other structure of this formula, so none was compared."], "structure": {"cell": {"a": 3.26, "c": 10.583}, "sites": [["Hf", "1a", 0, 0, 0], ["Hf", "1a", 0, 0, 0.3084], ["Hf", "1b", 0.5, 0.5, 0.4967], ["Zr", "1b", 0.5, 0.5, 0.8088], ["Rh", "1a", 0, 0, 0.6494], ["Rh", "1b", 0.5, 0.5, 0.1528]], "relaxed_in": "r²SCAN", "before_relaxation": {"source": "a calculated one from the Open Quantum Materials Database", "space_group": "P4mm", "cell": {"a": 3.272, "c": 10.575}, "sites": [["Hf", "1a", 0, 0, 0], ["Hf", "1a", 0, 0, 0.3093], ["Hf", "1b", 0.5, 0.5, 0.4973], ["Zr", "1b", 0.5, 0.5, 0.8105], ["Rh", "1a", 0, 0, 0.6504], ["Rh", "1b", 0.5, 0.5, 0.1524]]}}, "values": {"formation_energy_eV_per_atom": -0.63, "energy_above_hull_meV_per_atom": 10, "cohesive_energy_eV_per_atom": 6.57, "band_gap_eV": 0.0, "states_at_fermi_level_per_eV_per_atom": 0.69, "unenhanced_sommerfeld_coefficient_mJ_per_K2_per_mol_of_atoms": 1.62, "density_g_per_cm3": 12.29, "volume_Å3_per_atom": 18.74, "magnetic_order": "none", "formation_energy_with_spin_orbit_eV_per_atom": -0.635, "band_gap_with_spin_orbit_eV": 0.0, "states_at_fermi_level_with_spin_orbit_per_eV_per_atom": 0.68, "dimensions_of_bonding": 3, "is_polar": true, "nearest_neighbours_Å": {"Hf–Rh": 2.81, "Zr–Rh": 2.86}, "neighbours": {"Hf1": "4 Rh at 2.82 Å, 4 Zr at 3.07 Å and 5 Hf at 3.26 Å", "Hf2": "4 Rh at 2.83 Å and 9 Hf (4 at 3.05 and 5 at 3.26 Å)", "Hf3": "4 Rh at 2.81 Å, 8 Hf (4 at 3.05 and 4 at 3.26 Å) and 1 Zr at 3.30 Å", "Zr": "4 Rh at 2.86 Å, 5 Hf (4 at 3.07 and 1 at 3.30 Å) and 4 Zr at 3.26 Å", "Rh1": "4 Hf at 2.81 Å, 4 Zr at 2.86 Å and 4 Rh at 3.26 Å", "Rh2": "8 Hf (4 at 2.82 and 4 at 2.83 Å) and 4 Rh at 3.26 Å"}, "lowest_mixture_of_other_formulas": [{"formula": "HfRh", "space_group": "Cmcm", "share_of_atoms": 0.5, "formation_energy_eV_per_atom": -0.946, "structure_is_by_analogy": true}, {"formula": "Hf2Rh", "space_group": "Fd-3m", "share_of_atoms": 0.25, "formation_energy_eV_per_atom": -0.639, "structure_is_from": "the Materials Project"}, {"formula": "HfZr2", "space_group": "P6/mmm", "share_of_atoms": 0.25, "formation_energy_eV_per_atom": -0.03, "structure_is_from": "OQMD"}], "energy_above_that_mixture_meV_per_atom": 10}, "notes_on_the_results": {"notes": ["The relaxed crystal is itself among the listed phases, one from OQMD.", "No lower state came from starting with parallel or opposed spins."]}, "run_times": {"relaxation_and_ground_state": ["The learned potential PET-MAD, first guess at the structure, which DFT may not use (6 atoms): 9 s on 4 vCPUs (Intel Xeon).", "r²SCAN single point, 10 runs: from 11 s (6 atoms, 288 k-points, light settings) to 48 s (12 atoms, 144 k-points, spin-polarised, light settings) on 4 vCPUs (AMD EPYC), summing to 3.9 min.", "r²SCAN single point (12 atoms, 144 k-points, spin-polarised, light settings): 22 s on 16 vCPUs (AMD EPYC).", "r²SCAN relaxation (6 atoms, 324 k-points, 6 steps): 26 s on 4 vCPUs (AMD EPYC).", "r²SCAN relaxation (6 atoms, 768 k-points, 4 steps): 13 s on 16 vCPUs (AMD EPYC).", "r²SCAN single point with band energies (6 atoms, 392 k-points, bands at 196 k-points): 24 s on 4 vCPUs (AMD EPYC).", "r²SCAN single point with density of states (6 atoms, 243 k-points, 1,944-point k-mesh for the density of states): 24 s on 4 vCPUs (AMD EPYC).", "r²SCAN+SOC single point with density of states (6 atoms, 243 k-points, 1,944-point k-mesh for the density of states): 31 s on 16 vCPUs (AMD EPYC).", "Together these used 39 vCPU-minutes."]}}